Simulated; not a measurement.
{"formula": "Be2SnSiP4", "space_group": "I-4", "property": "Seebeck coefficient against doping and temperature", "of": {"carriers": "electrons"}, "method": {"name": "Boltzmann equation at a constant relaxation time, on r²SCAN's bands with spin–orbit coupling", "program": "The DFT code and BoltzTraP2 26.3.1"}, "notes": ["BoltzTraP2 interpolated the bands from 384 k-points that symmetry leaves distinct, and misses further points near the edges by about 2 meV.", "Each mass is that of one parabolic band with as many electrons and the same conductivity or Seebeck coefficient.", "The values without an axis are for grains of all orientations side by side.", "While one sign of carrier conducts, the coefficient depends on how the relaxation time changes with energy, and not on its length. The second set of values has scattering in proportion to the density of states, which in doped crystals missed measurements by more, nearly always falling short, and sometimes had the wrong sign.", "Doping only moves the Fermi level in the static crystal's bands, which is crude at 10²¹ per cm³. Phonon drag and polarons are left out, and whether the crystal can be so doped or so heated isn't calculated.", "The remaining notes are on the crystal's structure and ground state.", "The gap in r²SCAN is typically 20 to 30% too narrow, by our tests."], "caution": "Some of these results are doubtful; see the notes after them.", "structure": {"cell": {"a": 5.262, "c": 10.539}, "sites": [["Be", "2a", 0, 0, 0], ["Be", "2c", 0, 0.5, 0.25], ["Sn", "2b", 0, 0, 0.5], ["Si", "2d", 0, 0.5, 0.75], ["P", "8g", 0.2187, 0.2283, 0.1327]], "relaxed_in": "r²SCAN", "starting_structure": "a calculated one from the Open Quantum Materials Database"}, "values": {"net_doping_per_cm3": [1e+18, 1e+19, 1e+20, 1e+21], "seebeck_coefficient_microvolt_per_K": {"300 K": [-369, -185, -68, -43], "600 K": [-484, -292, -146, -82], "900 K": [-574, -383, -218, -115]}, "seebeck_coefficient_with_scattering_by_density_of_states_microvolt_per_K": {"300 K": [-307, -128, -17, -22], "600 K": [-401, -209, -54, -35], "900 K": [-464, -270, -99, -48]}, "seebeck_coefficient_by_axis_microvolt_per_K": {"a": {"300 K": [-371, -187, -70, -41], "600 K": [-486, -294, -145, -78], "900 K": [-573, -381, -214, -112]}, "c": {"300 K": [-358, -174, -58, -52], "600 K": [-474, -283, -152, -95], "900 K": [-581, -395, -241, -127]}}, "conductivity_over_relaxation_time_1e18_per_ohm_m_s": {"300 K": [0.073, 0.71, 5.6, 44], "600 K": [0.063, 0.62, 5.3, 44], "900 K": [0.055, 0.54, 5.0, 44]}, "conductivity_over_relaxation_time_by_axis_1e18_per_ohm_m_s": {"a": {"300 K": [0.091, 0.88, 7.2, 52], "600 K": [0.08, 0.78, 6.8, 52], "900 K": [0.07, 0.69, 6.4, 52]}, "c": {"300 K": [0.038, 0.35, 2.3, 27], "600 K": [0.029, 0.28, 2.3, 26], "900 K": [0.026, 0.25, 2.3, 26]}}, "undoped_seebeck_coefficient_microvolt_per_K": {"600 K": 58, "900 K": 73}, "undoped_seebeck_coefficient_with_scattering_by_density_of_states_microvolt_per_K": {"600 K": -442, "900 K": -286}, "undoped_seebeck_coefficient_by_axis_microvolt_per_K": {"a": {"600 K": -58, "900 K": -13}, "c": {"600 K": 446, "900 K": 357}}, "undoped_conductivity_over_relaxation_time_1e18_per_ohm_m_s": {"600 K": 5.5e-05, "900 K": 0.0048}, "undoped_conductivity_over_relaxation_time_by_axis_1e18_per_ohm_m_s": {"a": {"600 K": 6.3e-05, "900 K": 0.0055}, "c": {"600 K": 3.8e-05, "900 K": 0.0033}}, "undoped_carriers_of_each_sign_per_cm3": {"600 K": 430000000000000.0, "900 K": 4.2e+16}, "fermi_level_above_the_conduction_band_bottom_eV": {"300 K": [-0.04, 0.03, 0.17, 0.44], "600 K": [-0.15, -0.03, 0.14, 0.43], "900 K": [-0.3, -0.11, 0.1, 0.41]}, "conductivity_mass_in_electron_masses": {"300 K": [0.38, 0.4, 0.5, 0.65], "600 K": [0.45, 0.46, 0.53, 0.65], "900 K": [0.51, 0.52, 0.56, 0.65]}, "seebeck_mass_in_electron_masses": {"300 K": [0.38, 0.39, 0.5, 1.4], "600 K": [0.46, 0.48, 0.63, 1.4], "900 K": [0.64, 0.66, 0.8, 1.4]}, "highest_power_factor_over_relaxation_time_1e10_W_per_m_K2_s": {"300 K": 8.1, "600 K": 29, "900 K": 57}, "doping_at_that_power_factor_per_cm3": {"300 K": 1e+21, "600 K": 1e+21, "900 K": 1e+21}, "seebeck_coefficient_at_that_power_factor_microvolt_per_K": {"300 K": -43, "600 K": -82, "900 K": -115}, "with_a_coefficient_of_at_least_100_microvolt_per_K": {"highest_power_factor_over_relaxation_time_1e10_W_per_m_K2_s": {"300 K": 2.6, "600 K": 25}, "doping_at_that_power_factor_per_cm3": {"300 K": 2e+19, "600 K": 5e+20}, "seebeck_coefficient_at_that_power_factor_microvolt_per_K": {"300 K": -127, "600 K": -101}}, "gap_of_these_bands_eV": 1.15}, "ground_state": {"method": "r²SCAN", "program": "dft", "energy_above_hull_meV_per_atom": 18, "magnetic_order": "none"}, "notes_on_the_results": {"notes": ["The bands have a gap of 1.15 eV, against a gap of 1.17 eV without spin–orbit coupling.", "Within 0.3 eV of their bottom, the conduction bands have minima at the zone-boundary point k = (0, 0, 1) (one valley) and at the zone-boundary point k = (0, 0, 1) (one valley, in one spin–orbit branch, 0.29 eV higher). Here k is in the reciprocal axes of the conventional cell. Valleys with a barrier of under 15 meV between them count as one. Where the coupling parts the spins, a valley that is named for a point may lie beside it.", "The undoped values hang on the gap, and the coefficient above all on the assumption that electrons and holes have the same relaxation time. At 600 and 900 K the two sets disagree even in its sign, so the bands alone don't settle it. At 600 and 900 K they hold only for a perfect crystal, since a real one's defects can outnumber so few carriers. At 600 K the coefficient can be tens of μV/K off, since the sums count no state over 18 kT from the Fermi level. At 300 K the gap is too wide for the sums to give them.", "The highest power factor is sought among the dopings of 10¹⁷ to 10²¹ per cm³ that give the coefficient the carriers' own sign, and leave the Fermi level within 0.5 eV of the gap. At 300, 600 and 900 K it is still rising at one of those limits. At 300 and 600 K its coefficient is under 100 μV/K in size, so the carriers' own conduction of heat would leave a poor thermoelectric."], "on_the_method": {"known_error": "In our only tests with gaps over 1 eV in r²SCAN, on three oxides and TiCoSb, whose gaps reach 2.2 eV, it fell short of all 14 measured coefficients, typically by a third."}}, "run_times": {"this_property": ["r²SCAN+SOC single point with band energies, 4 runs (8 atoms, 75 k-points): from 8 s (bands at 27 k-points) to 25 s (bands at 204 k-points) on 16 vCPUs (AMD EPYC), summing to 63 s.", "BoltzTraP2, band interpolation and Boltzmann transport (8 atoms, 16 bands, 384 irreducible k-points): 18 s on 4 vCPUs (Intel Xeon).", "BoltzTraP2, band interpolation and search for valleys (8 atoms, 16 bands, 384 irreducible k-points): 21 s on 4 vCPUs (Intel Xeon).", "Together these used 19 vCPU-minutes."]}}